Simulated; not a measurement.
{"formula": "CoNiRh4Ga2", "space_group": "P4/mmm", "property": "optical response and colour of a metal", "method": {"name": "r²SCAN", "program": "dft", "known_error": "In our tests on 21 metals, its reflectance near 633 nm missed the measured one by 4 percentage points in the median, but by 19 to 28 in copper, TiN and AuAl₂, and in an earlier test by 38 in VN."}, "notes": ["The spectrum is that of independent particles, without local fields or spin–orbit coupling. The free electrons' damping isn't calculated, but taken as 0.1 eV. The transitions between bands are smeared by 0.1 eV, and their lifetimes, which would smooth peaks and dips, are left out.", "A reflectance is a flat surface's at normal incidence, and the colour is that of its mirror reflection in daylight. They and ε are means over polarisations. The film is free-standing and has that mean ε, and the sunlight is AM1.5G. The sphere is far smaller than the wavelength, and a value for a range is a mean over photon energy.", "These are the figures of the magnetic order that is given, and can change much with that order. The plasma energy and colour can be far off if the moments are false.", "The lowest plasmon is taken as the first energy at which ε₁ rises through zero with an ε₂ under 2, or under 5 if that zero is sharp. The strongest peak of energy loss can lie far higher. Over 8 eV ε₁ often grazes zero, so the plasmon can be many eV wide, and another zero could have counted. Its energy hasn't been tested against measurement.", "The remaining notes are on the crystal's structure and ground state.", "r²SCAN puts the magnetic metals Cr, Fe and Co too low in energy beside many of their compounds, so one that has been made can seem unstable, most of all where that element is among its competing phases.", "r²SCAN can give a metal moments that are too large, or that the real one lacks, and can choose the wrong order."], "structure": {"cell": {"a": 4.199, "c": 5.928}, "sites": [["Co", "1a", 0, 0, 0], ["Ni", "1d", 0.5, 0.5, 0.5], ["Rh", "4i", 0, 0.5, 0.2528], ["Ga", "1b", 0, 0, 0.5], ["Ga", "1c", 0.5, 0.5, 0]], "relaxed_in": "r²SCAN", "starting_structure": "a calculated one from the Open Quantum Materials Database"}, "values": {"unscreened_plasma_energy_of_free_electrons_eV": 4.14, "polarisation_of_plasmon_and_onset": "none, as they are those of the mean ε", "lowest_plasmon_eV": 17.12, "interband_onset_eV": null, "reflectance_percent": {"450 nm": 59, "550 nm": 59, "633 nm": 58, "650 nm": 58}, "permittivity_at_633_nm": {"ε1": 3.9, "ε2": 30}, "interband_ε2": {"0.5 eV": 16, "0.75 eV": 20, "1 eV": 27, "1.25 eV": 35, "1.5 eV": 34, "2 eV": 30, "3 eV": 17, "5 eV": 6.1}, "colour_CIELAB": {"L*": 81, "a*": 0, "b*": 0, "C*": 1}, "sunlight_absorbed_by_an_opaque_piece_percent": 42, "daylight_through_a_10_nm_film_percent": 15, "width_of_hyperbolic_range_eV": 0.0, "absorption_of_a_small_sphere_in_water_um2_per_um3": {"400 to 700 nm": 11, "700 to 1350 nm": 3.4}, "mean_interband_ε2_from_800_to_2500_nm": 27}, "ground_state": {"method": "r²SCAN", "program": "dft", "energy_above_hull_meV_per_atom": 12, "magnetic_order": "ferromagnetic"}, "notes_on_the_results": {"notes": ["The free electrons' plasma energy is 4.14 eV (4.2 across c and 4.1 along c). The mean ε₁ first rises through zero at 0.65 eV, but with an ε₂ of 23 that is too damped to count as a plasmon. The lowest zero that is sharp, or has little loss, is the plasmon at 17.12 eV.", "Up to 8 eV, the mean ε₂ of the transitions between bands has a local peak of 35 at 1.3 eV. It is already over 1 at 0.3 eV, the lowest energy that is looked at, so no onset is given. A clear window, in which it stays under 1 just above the plasmon, is looked for only where the plasmon lies under 5 eV.", "The absorption of a small sphere of it in water has no strong, clear peak between 0.5 and 5 eV, but rises to 80 μm² per μm³ by 5 eV. The sphere's plasmon needs ε₁ near −3.5 and a small ε₂.", "From 2.14 eV to 2.30 eV, ε₁ is negative for one polarisation and positive for another, and that is the widest of several such stretches. But to count as hyperbolic it has to be larger in size than ε₂ in both, and no such range is 0.05 eV wide. Within that stretch it comes nearest at 2.23 eV, where ε is −1.5 + 27i across c and 1.6 + 29i along c."]}, "run_times": {"this_property": ["r²SCAN single point with independent-particle optics (8 atoms, 810 k-points, 405-point k-mesh for the optics, 133 bands, k·p interpolation between the k-points, spin-polarised): 2.6 min on 4 vCPUs (AMD EPYC)."]}}